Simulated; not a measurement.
{"formula": "Nb2SnC", "space_group": "P6_3/mmc", "property": "relaxed structure and ground state", "method": {"name": "PBE", "program": "dft", "in_general": "The crystal is relaxed with density functional theory in a plane-wave PAW code, using PBE, a GGA functional, with spin. DFT starts from a learned potential's guess (PET-MAD or PET-OMat) where that lies near the starting structure, and from the starting structure too where the guess goes far. A few collinear magnetic orders are tried wherever a moment survives, and the relaxation keeps the starting symmetry unless such an order lowers it. All this is at 0 K, for perfectly ordered crystals, without zero-point energy, spin–orbit coupling, a Hubbard U or long-range dispersion forces."}, "values": {"volume_Å3_per_atom": 16.05, "density_g_per_cm3": 8.19, "formation_energy_eV_per_atom": -0.45, "band_gap_eV": 0.0, "magnetic_order": "none"}, "structure": {"cell": {"a": 3.264, "c": 13.913}, "sites": [["Nb", "4f", "1/3", "2/3", 0.5821], ["Sn", "2c", "1/3", "2/3", 0.25], ["C", "2a", 0, 0, 0]], "relaxed_in": "PBE", "starting_structure": "a calculated one from the Materials Project", "before_relaxation": {"space_group": "P6_3/mmc", "cell": {"a": 3.283, "c": 13.769}, "sites": [["Nb", "4f", "1/3", "2/3", 0.5833], ["Sn", "2c", "1/3", "2/3", 0.25], ["C", "2a", 0, 0, 0]]}}, "notes_on_the_results": {"notes": ["Relaxed Nb₂SnC: space group P6_3/mmc, 8 atoms in the primitive cell, 16.05 Å³ per atom, 8.19 g/cm³", "Neighbours: Nb has 3 C at 2.20 Å, 9 Nb (3 at 2.96 and 6 at 3.26 Å) and 3 Sn at 3.00 Å. Sn has 6 Nb at 3.00 Å and 6 Sn at 3.26 Å [anticuboctahedron]. C has 6 Nb at 2.20 Å [CNb₆ octahedron, angles 84 to 96°].", "Formation energy: −0.450 eV per atom, from bcc Nb (space group Im-3m), grey Sn (space group Fd-3m) and graphite (space group P6_3/mmc).", "Magnetism: no moments. No lower state came from starting with parallel spins.", "Band gap (PBE): none, so it is a metal. The density of states at the Fermi level, averaged over about 0.1 eV, is 0.44 per eV per atom."]}, "run_times": {"this_calculation": ["PBE single point, 5 runs (8 atoms): from 3 s (98 k-points, spin-polarised) to 5 s (900 k-points) on 4 vCPUs, summing to 20 s.", "PBE relaxation, 2 runs (8 atoms): 9 s (900 k-points, 4 steps) and 10 s (432 k-points, 5 steps) on 4 vCPUs.", "PBE single point with band energies (8 atoms, 432 k-points, bands at 150 k-points): 8 s on 4 vCPUs (Intel Xeon).", "Together these used 3.1 vCPU-minutes."]}}